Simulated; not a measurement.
{"formula": "La3Ga5SnO14", "space_group": "P321", "property": "elastic stiffness", "method": {"name": "r²SCAN, from the stresses under strains of about 1% with the atoms relaxed, at 0 K", "program": "dft", "known_error": "In our tests of r²SCAN on semiconductors and insulators without moments, the bulk modulus was typically 6% from the measured one (167 crystals), and the shear modulus 4%, mostly too high (57)."}, "notes": ["The constants are the independent ones, in Voigt's notation, with x along a and y in the plane of a and b.", "The first three moduli are a polycrystal's, as Hill's means of Reuss's and Voigt's bounds, and they give the sound speeds and the Debye temperature. The hydrostatic bulk modulus is a single crystal's, in the limit of zero pressure. The minimum conductivity is Cahill's estimate of what vibrations alone would carry in the same solid fully disordered, at high temperature, and isn't the crystal's.", "An elastically stable crystal can still have unstable vibrations.", "The values leave out spin–orbit coupling.", "The remaining notes are on the crystal's structure and ground state.", "The gap in r²SCAN is typically 20 to 30% too narrow, by our tests."], "structure": {"cell": {"a": 8.281, "c": 5.167}, "sites": [["La", "3e", 0.4279, 0, 0], ["Ga", "2d", "1/3", "2/3", 0.4697], ["Ga", "3f", 0.7558, 0, 0.5], ["Sn", "1a", 0, 0, 0], ["O", "2d", "1/3", "2/3", 0.8191], ["O", "6g", 0.0828, 0.2266, 0.7585], ["O", "6g", 0.147, 0.6886, 0.3049]], "relaxed_in": "r²SCAN", "starting_structure": "a measured one from the Crystallography Open Database"}, "values": {"bulk_modulus_GPa": 138, "shear_modulus_GPa": 47.3, "young_modulus_GPa": 127, "poisson_ratio": 0.35, "elastically_stable": true, "elastic_constants_GPa": {"C11": 185, "C12": 106, "C13": 103, "C33": 260, "C44": 49.5, "C14": -8.6}, "density_g_per_cm3": 6.0, "hydrostatic_bulk_modulus_GPa": 137, "bulk_modulus_bounds_GPa": [137, 139], "shear_modulus_bounds_GPa": [45.6, 49.0], "universal_anisotropy_index": 0.4, "bulk_over_shear_modulus": 2.92, "young_moduli_along_x_y_z_GPa": [112, 112, 188], "linear_compressibilities_along_x_y_z_per_TPa": [2.87, 2.87, 1.58], "longitudinal_sound_speed_km_per_s": 5.79, "transverse_sound_speed_km_per_s": 2.81, "mean_sound_speed_km_per_s": 3.16, "debye_temperature_K": 396, "minimum_lattice_thermal_conductivity_W_per_m_K": 1.1}, "ground_state": {"method": "r²SCAN", "program": "dft", "energy_above_hull_meV_per_atom": 0, "magnetic_order": "none"}, "run_times": {"this_property": ["r²SCAN relaxation in a fixed cell for the elastic constants, 5 runs (23 atoms, 72 k-points): from 29 s (3 steps) to 5.8 min (5 steps) on 4 vCPUs, summing to 12 min."]}}